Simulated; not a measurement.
{"formula": "Ta5Ga2Sb", "space_group": "Fmmm", "property": "optical response and colour of a metal", "method": {"name": "r²SCAN", "program": "dft", "known_error": "In our tests on 21 metals, its reflectance near 633 nm missed the measured one by 4 percentage points in the median, but by 19 to 28 in copper, TiN and AuAl₂, and in an earlier test by 38 in VN."}, "notes": ["The spectrum is that of independent particles, without local fields or spin–orbit coupling. The free electrons' damping isn't calculated, but taken as 0.1 eV. The transitions between bands are smeared by 0.1 eV, and their lifetimes, which would smooth peaks and dips, are left out.", "A reflectance is a flat surface's at normal incidence, and the colour is that of its mirror reflection in daylight. They and ε are means over polarisations. The film is free-standing and has that mean ε, and the sunlight is AM1.5G. The sphere is far smaller than the wavelength, and a value for a range is a mean over photon energy.", "The lowest plasmon is taken as the first energy at which ε₁ rises through zero with an ε₂ under 2, or under 5 if that zero is sharp. The strongest peak of energy loss can lie far higher. Over 8 eV ε₁ often grazes zero, so the plasmon can be many eV wide, and another zero could have counted. Its energy hasn't been tested against measurement."], "structure": {"cell": {"a": 5.159, "b": 14.564, "c": 14.728}, "sites": [["Ta", "8g", 0.2475, 0, 0], ["Ta", "16m", 0, 0.1052, 0.1714], ["Ta", "16m", 0, 0.181, 0.3992], ["Ga", "8f", 0.25, 0.25, 0.25], ["Ga", "8h", 0, 0.1653, 0], ["Sb", "8i", 0, 0, 0.3309]], "relaxed_in": "r²SCAN", "starting_structure": "a guess, made by putting other elements into another crystal's structure, and relaxing or resizing it with learned potentials"}, "values": {"unscreened_plasma_energy_of_free_electrons_eV": 2.99, "least_unscreened_plasma_energy_over_polarisations_eV": 2.51, "polarisation_of_plasmon_and_onset": "along a", "lowest_plasmon_eV": 20.14, "interband_onset_eV": null, "reflectance_percent": {"450 nm": 49, "550 nm": 52, "633 nm": 53, "650 nm": 53}, "permittivity_at_633_nm": {"ε1": 5.2, "ε2": 23}, "interband_ε2": {"0.5 eV": 61, "0.75 eV": 40, "1 eV": 33, "1.25 eV": 27, "1.5 eV": 25, "2 eV": 23, "3 eV": 17, "5 eV": 11}, "colour_CIELAB": {"L*": 77, "a*": 1, "b*": 3, "C*": 3}, "sunlight_absorbed_by_an_opaque_piece_percent": 45, "daylight_through_a_10_nm_film_percent": 21, "width_of_hyperbolic_range_eV": 0.0, "absorption_of_a_small_sphere_in_water_um2_per_um3": {"400 to 700 nm": 12, "700 to 1350 nm": 4.8}, "mean_interband_ε2_from_800_to_2500_nm": 35}, "ground_state": {"method": "r²SCAN", "program": "dft", "energy_above_hull_meV_per_atom": 29, "magnetic_order": "none"}, "notes_on_the_results": {"notes": ["The free electrons' plasma energy is 2.99 eV (3.6 along a, 2.5 along b and 2.7 along c). The plasmon is given for light polarised along a, where the crystal conducts best. That polarisation's ε₁ first rises through zero at 1.07 eV, but with an ε₂ of 36 that is too damped to count as a plasmon. The lowest zero that is sharp, or has little loss, is the plasmon at 20.14 eV.", "For light polarised along a, the ε₂ of the transitions between bands is already over 1 at 0.3 eV, the lowest energy that is looked at, so no onset is given. A clear window, in which it stays under 1 just above the plasmon, is looked for only where the plasmon lies under 5 eV.", "At 633 nm, depending on the polarisation, it reflects 55% along a, 53% along b and 51% along c, a contrast of 4 points.", "The absorption of a small sphere of it in water has no strong, clear peak between 0.5 and 5 eV, but rises to 43 μm² per μm³ by 5 eV. The sphere's plasmon needs ε₁ near −3.5 and a small ε₂.", "From 3.71 eV to 4.98 eV, ε₁ is negative for one polarisation and positive for another, and that is the widest of several such stretches. But to count as hyperbolic it has to be larger in size than ε₂ in both, and no such range is 0.05 eV wide. Within that stretch it comes nearest at 4.20 eV, where ε is −2.3 + 13i along a, 0.80 + 12i along b and 2.2 + 12i along c."]}, "run_times": {"this_property": ["r²SCAN single point with independent-particle optics (16 atoms, 225 k-points, 240 bands, k·p interpolation between the k-points): 4.2 min on 4 vCPUs (AMD EPYC)."]}}